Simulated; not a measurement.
{"formula": "Nb6CrRu", "space_group": "I4/mmm", "property": "Mössbauer parameters", "of": {"nucleus": "99Ru"}, "method": {"name": "r²SCAN", "program": "dft", "known_error": "In our tests its isomer shifts missed 11 measured ones by 0.06 mm/s on average, of a range of 1.9."}, "notes": ["The parameters are for atoms at rest. Velocities are for the γ ray of 89.4 keV. The coupling is eQVzz, for the excited level's tabulated quadrupole moment Q of +231 mb (Stone, IAEA, INDC(NDS)-0833, 2021).", "The isomer shift is against Ru metal, from the density at the nucleus by a straight line that is fitted to the measured shifts of 11 sites. Four of those are complex ions, which we calculated in salts of our own choice. We haven't compared this nucleus's calculated couplings with measured ones.", "The remaining notes are on the crystal's structure and ground state.", "r²SCAN puts the magnetic metals Cr, Fe and Co too low in energy beside many of their compounds, so one that has been made can seem unstable, most of all where that element is among its competing phases."], "structure": {"cell": {"a": 4.524, "c": 12.971}, "sites": [["Nb", "4e", 0, 0, 0.2473], ["Nb", "8g", 0, 0.5, 0.1195], ["Cr", "2a", 0, 0, 0], ["Ru", "2b", 0, 0, 0.5]], "relaxed_in": "r²SCAN", "starting_structure": "a calculated one from the Alexandria database"}, "values": {"sites": {"Ru": {"isomer_shift_mm_per_s": 0.14, "quadrupole_coupling_mm_per_s": -0.18, "Vzz_1e21_V_per_m2": -2.31, "asymmetry": 0, "Vzz_axis": "along c"}}}, "ground_state": {"method": "r²SCAN", "program": "dft", "energy_above_hull_meV_per_atom": 72, "magnetic_order": "none"}, "notes_on_the_results": {"notes": ["By Löwdin's projections, Ru's d orbitals hold 7.25 electrons, and dxy + dx²−y² − (dxz + dyz)/2 − dz² is −0.02, with z along the axis of Vzz. These counts move charge from anions to cations, so they compare only between sites with like neighbours, and to about 0.03 electron. A positive imbalance makes Vzz more positive, but uneven p orbitals, which aren't counted, often outweigh it."]}, "run_times": {"this_property": ["r²SCAN single point with electric field gradients (8 atoms, 3,087 k-points): 9 s on 16 vCPUs (AMD EPYC).", "r²SCAN single point with electric field gradients (8 atoms, 1,600 k-points): 26 s on 4 vCPUs (AMD EPYC).", "r²SCAN single point (8 atoms, 800 k-points): 22 s on 4 vCPUs (AMD EPYC).", "Together these used 5.6 vCPU-minutes."]}}